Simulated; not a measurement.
{"formula": "Nb3GaC", "space_group": "Cmcm", "property": "surface energy and work function", "of": {"face": "(0 0 1)", "terminations": ["Nb, with C at 0.43 Å beneath it as cut", "NbGa, with Nb at 1.67 Å beneath it as cut"]}, "method": {"name": "r²SCAN on a slab", "program": "dft", "known_error": "In our r²SCAN tests, work functions were 0.2 eV too low on average and up to 0.7 (37 faces of 16 crystals), and five elements' mean surface energies within 21% of measurement; compounds' are untested."}, "notes": ["The surface stress is rough: in our test on one face of a metal, it went from 0.8 to 1.9 N/m with the mesh and the thickness.", "The cut breaks 28.3 Nb–Nb (3.05 to 3.34 Å), 17.0 Nb–Ga (2.70 to 2.81 Å) and 5.7 Nb–C (2.17 Å) bonds per nm², for the two new faces together.", "The slab's two sides differ, so its energy and stress are their means, and any pair of numbers is in the order of the terminations.", "The slab is bare and stoichiometric. A learned potential (PET-OMat) chose its cut and starting positions, from which r²SCAN relaxed it, with its middle held. A reconstruction may have been missed, and no other thickness was tried."], "values": {"mean_surface_energy_J_per_m2": 2.56, "work_function_eV": [3.85, 4.28], "mean_tensile_surface_stress_averaged_over_directions_N_per_m": 3.7, "outer_atoms_move_out_from_slab_middle_A": [{"Nb": -0.15}, {"Nb": -0.17, "Ga": 0.18}]}, "structure": {"cell": {"a": 3.293, "b": 10.716, "c": 8.425}, "sites": [["Nb", "4c", 0, 0.0502, 0.25], ["Nb", "8f", 0, 0.3684, 0.0515], ["Ga", "4c", 0, 0.7444, 0.25], ["C", "4a", 0, 0, 0]], "relaxed_in": "r²SCAN", "starting_structure": "a calculated one from the Open Quantum Materials Database", "slab": {"atoms": 20, "thickness_A": 16.8, "surface_cell": {"a": 3.29, "b": 5.61, "gamma": 72.9}}}, "ground_state": {"method": "r²SCAN", "program": "dft", "energy_above_hull_meV_per_atom": 0, "magnetic_order": "none"}, "run_times": {"this_property": ["The learned potential PET-OMat, first guess at the structure, which DFT may not use (10 atoms): 9 s on 4 vCPUs (Intel Xeon).", "The learned potential PET-OMat, screening and relaxations of candidate slabs, 3 runs (at most 112 atoms): from 45 s (1 face) to 4.3 min (13 faces) on 16 vCPUs, summing to 6.0 min.", "r²SCAN relaxation in a fixed cell (50 atoms, 25 k-points, cell with vacuum, 6 steps): 77 s on 16 vCPUs (Intel Xeon).", "r²SCAN single point (50 atoms, 56 k-points, cell with vacuum): 46 s on 16 vCPUs (AMD EPYC).", "r²SCAN single point, 3 runs (10 atoms): from 53 s (1,360 k-points) to 2.0 min (1,547 k-points) on 4 vCPUs, summing to 4.0 min.", "r²SCAN relaxation in a fixed cell, 2 runs (cell with vacuum): 30 s (30 atoms, 55 k-points, 5 steps) and 57 s (20 atoms, 121 k-points, 6 steps) on 16 vCPUs (AMD EPYC).", "r²SCAN single point, 2 runs (cell with vacuum): 32 s (30 atoms, 119 k-points) and 52 s (20 atoms, 170 k-points) on 16 vCPUs (AMD EPYC).", "Together these used 3.2 vCPU-hours.", "These runs were for 3 cuts of its faces together."]}}